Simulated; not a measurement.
{"formula": "Sr3Al3NbSi2O14", "space_group": "P321", "property": "surface energy and band edges", "of": {"face": "(1 1 -2 0)", "terminations": ["2 Sr, with 2 O at 0.25 Å beneath it as cut", "Al, with 2 O at 0.58 Å beneath it as cut"]}, "method": {"name": "r²SCAN on a slab, with HSE06 for the band edges that are marked so", "program": "dft", "known_error": "We haven't tested such a face's values against measurement."}, "notes": ["The surface stress is rough: in our test on one face of a metal, it went from 0.8 to 1.9 N/m with the mesh and the thickness.", "The cut breaks 11.2 Sr–O (2.51 to 2.91 Å) and 5.6 Al–O (1.76 to 1.78 Å) bonds per nm², for the two new faces together.", "The slab's two sides differ, so its energy and stress are their means, and any pair of numbers is in the order of the terminations.", "The slab is bare and stoichiometric. A learned potential (PET-OMat) chose its cut and starting positions, from which r²SCAN relaxed it, with its middle held. A reconstruction may have been missed.", "The remaining notes are on the crystal's structure and ground state.", "In a wide-gap oxide of Ti, V, Nb, Ta, Mo or W, the gap in r²SCAN is typically 0 to 15% below the measured edge of absorption, by our tests."], "caution": "Some of these results are doubtful; see the notes after them.", "values": {"mean_surface_energy_J_per_m2": 1.63, "ionisation_energy_eV": null, "electron_affinity_eV": null, "mean_tensile_surface_stress_averaged_over_directions_N_per_m": -0.2, "outer_atoms_move_out_from_slab_middle_A": [{"Sr": -0.3}, {"Al": -0.12}]}, "structure": {"cell": {"a": 8.229, "c": 5.009}, "sites": [["Sr", "3e", 0.426, 0, 0], ["Al", "3f", 0.7421, 0, 0.5], ["Nb", "1a", 0, 0, 0], ["Si", "2d", "1/3", "2/3", 0.4708], ["O", "2d", "1/3", "2/3", 0.7897], ["O", "6g", 0.1026, 0.2231, 0.7632], ["O", "6g", 0.1649, 0.6938, 0.3412]], "relaxed_in": "r²SCAN", "starting_structure": "a calculated one from the Materials Cloud three-dimensional crystals database, as copied in the data set Massive Atomic Diversity", "slab": {"atoms": 115, "thickness_A": 20.6, "surface_cell": {"a": 5.01, "b": 14.25, "gamma": 90.0}}}, "ground_state": {"method": "r²SCAN", "program": "dft", "energy_above_hull_meV_per_atom": 0, "magnetic_order": "none"}, "notes_on_the_results": {"notes": ["Once relaxed, the slab seems to have an electric field inside, which tilts its levels from one face to the other. So its levels are unreliable, and aren't given as values.", "Relaxing forms new Al–O bonds of 1.82 Å in place of severed ones.", "The slab has next to no gap, because its faces have states of their own or charge passes between them. Moments or a larger reconstruction could open a gap and lower the energy."]}, "run_times": {"this_property": ["The learned potential PET-OMat, first guess at the structure, which DFT may not use (23 atoms): 7 s on 4 vCPUs (AMD EPYC).", "The learned potential PET-OMat, screening and relaxations of candidate slabs, 3 runs (at most 128 atoms): from 2.6 min (1 face) to 15 min (13 faces) on 16 vCPUs (AMD EPYC), summing to 21 min.", "r²SCAN relaxation in a fixed cell, 7 runs (cell with vacuum): from 40 s (46 atoms, 8 k-points, 6 steps) to 3.9 min (115 atoms, 24 k-points, 6 steps) on 16 vCPUs (AMD EPYC), summing to 11 min.", "r²SCAN single point, 13 runs: from 21 s (46 atoms, 12 k-points, cell with vacuum) to 4.5 min (115 atoms, 44 k-points, cell with vacuum) on 16 vCPUs (AMD EPYC), summing to 18 min.", "r²SCAN single point, 5 runs: from 11 s (23 atoms, 45 k-points) to 31 s (46 atoms, 6 k-points, cell with vacuum) on 4 vCPUs (AMD EPYC), summing to 1.8 min.", "r²SCAN single point with band energies, 3 runs (cell with vacuum): from 81 s (69 atoms, 12 k-points, bands at 22 k-points) to 5.1 min (115 atoms, 44 k-points, bands at 22 k-points) on 16 vCPUs (AMD EPYC), summing to 9.4 min.", "r²SCAN single point with band energies (23 atoms, 36 k-points, bands at 1 k-point): 13 s on 4 vCPUs (AMD EPYC).", "HSE06 single point with band energies (23 atoms, 36 k-points, bands at 5 k-points): 43 s on 16 vCPUs (AMD EPYC).", "HSE06 single point, 2 runs (cell with vacuum): 7.0 min (46 atoms, 6 k-points) and 2.1 h (69 atoms, 8 k-points) on 16 vCPUs (AMD EPYC).", "Together these used 51 vCPU-hours.", "These runs were for 3 cuts of its faces together."]}}